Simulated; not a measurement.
{"formula": "BaH2TeO2F4", "space_group": "Pmn2_1", "property": "large polarons", "method": {"name": "r²SCAN, by Fröhlich's model and Feynman's solution of it, from the band masses, the Born charges and the vibrations at Γ", "program": "dft", "known_error": "In our tests on six simple semiconductors and halides, the electrons' coupling lay within 20% of the value that follows from measurements in five (listed by Devreese, arXiv:cond-mat/0004497) and was half of it in CuCl (whose measured phonon we took from memory), and holes, edges of d or f bands and compounds of Pb, Bi or Po weren't tested."}, "notes": ["Spin–orbit coupling is left out. Where an edge is made of the levels of Te, other than s levels, it can change that carrier's mass severalfold, and the other values change with the mass.", "Masses are in electron masses, at the polar phonons' energy from each band edge, and α is the Fröhlich coupling. The model leaves out short-range forces, which can trap a carrier whatever its α.", "Here k is in the reciprocal vectors of the cell that is given.", "The remaining notes are on the crystal's structure and ground state.", "The gap in r²SCAN is typically 20 to 30% too narrow, by our tests.", "With spin–orbit coupling a gap in r²SCAN is usually too narrow, so it needn't be nearer the real one than the gap without."], "caution": "The crystal's structure or ground state is in some doubt; see the notes after the results.", "structure": {"cell": {"a": 8.236, "b": 7.057, "c": 4.697}, "sites": [["Ba", "2a", 0, -0.1439, 0], ["H", "4b", 0.2075, 0.4564, -0.0607], ["Te", "2a", 0, 0.3604, 0.3103], ["O", "4b", 0.1695, 0.5139, 0.1167], ["F", "2a", 0, 0.2376, -0.0657], ["F", "2a", 0, 0.6922, 0.5092], ["F", "4b", 0.1699, 0.1314, 0.3455]], "relaxed_in": "r²SCAN", "starting_structure": "a calculated one from the Open Quantum Materials Database"}, "values": {"electron_frohlich_coupling": null, "electron_polaron_binding_meV": null, "electron_polaron_mass_m_e": null, "hole_frohlich_coupling": null, "hole_polaron_binding_meV": null, "hole_polaron_mass_m_e": null, "mean_longitudinal_polar_phonon_meV": 46}, "ground_state": {"method": "r²SCAN", "program": "dft", "energy_above_hull_meV_per_atom": 38, "magnetic_order": "none"}, "notes_on_the_results": {"notes": ["ε∞ is 2.68 and ε₀ is 10.4, and 1/ε∞ − 1/ε₀, as a mean over directions, is 0.274. The longitudinal polar modes that screen most lie between 21 and 79 meV. One mean stands for them only roughly.", "Electrons, at the zone-boundary point k = (0.5, 0, 0.5): the conductivity mass is 3.0, and α uses ⟨√m⟩² = 3.5, over 2 bands. Summed over the polar modes, α is 9.32, and with a mean phonon of 46 meV the length √(ħ/2mω) is 4.9 Å. The polaron is bound by 551 meV, and its mass is 920. With the band's anisotropy, the coupling is taken to add to the polaron's mass as α = 12.20 would in a round band. The bands' mixing, which is left out, would make the polaron heavier. By direction and band, the masses run from about 1.0 to 18 or more, so one mass stands for them only roughly. The polaron's binding and mass are unsure, since so strongly coupled a carrier may well trap itself and hop, which a large polaron's model doesn't describe. None of these numbers for the electrons counts as a value, since in r²SCAN another valley at a point near k = (0, 0.5, 0.2), or a flat stretch of the band, lies within 0.05 eV of their edge, and the model leaves that out.", "Holes, at a point near k = (0.42, 0.47, 0.07): the conductivity mass is 16, and α uses ⟨√m⟩² = 20, over 2 bands. Summed over the polar modes, α is 22.23, and with a mean phonon of 46 meV the length √(ħ/2mω) is 2.0 Å. The polaron is bound by 2520 meV, and its mass is 110000. With the band's anisotropy, the coupling is taken to add to the polaron's mass as α = 24.51 would in a round band. The bands' mixing, which is left out, would make the polaron heavier. By direction and band, the masses run from about 2.3 to 65 or more, so one mass stands for them only roughly. The polaron's binding and mass are unsure, since so strongly coupled a carrier may well trap itself and hop, which a large polaron's model doesn't describe. None of these numbers for the holes counts as a value, since in r²SCAN another valley at a point near k = (0.25, 0, 0), or a flat stretch of the band, lies within 0.05 eV of their edge, and the model leaves that out.", "The remaining notes are on the crystal's structure and ground state.", "The crystal's relaxation moved far from the starting structure."]}, "run_times": {"this_property": ["r²SCAN DFPT Γ-point phonons, permittivity and Born charges with their ground state (20 atoms, 54 k-points, further k-points of its own for the field's response): 50 s on 16 vCPUs (AMD EPYC).", "r²SCAN single point with band energies, 2 runs (20 atoms, 54 k-points): 24 s (bands at 56 k-points) and 25 s (bands at 393 k-points) on 16 vCPUs.", "r²SCAN single point with band energies, 6 runs (20 atoms, 54 k-points): from 26 s (bands at 1 k-point) to 48 s (bands at 16 k-points) on 4 vCPUs (Intel Xeon), summing to 3.5 min.", "Together these used 40 vCPU-minutes."]}}